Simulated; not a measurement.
{"formula": "WO2Cl2", "space_group": "Pmc2_1", "property": "electric field gradients and quadrupole couplings", "method": {"name": "r²SCAN+rVV10", "program": "dft", "known_error": "In our tests on 74 crystals, 83 quadrupole couplings of various elements lay typically 10% from the measured ones, and within 25% four times in five, though small ones can be far off."}, "notes": ["The gradients are for atoms at rest. Vzz is the tensor's principal value of largest size. A coupling is the size of eQVzz/h, for the isotope's tabulated quadrupole moment Q (Stone, IAEA, INDC(NDS)-0833, 2021). A site's number counts its element's sites in the structure's order.", "Spin–orbit coupling is left out, which can move the gradients at and beside W. In our tests it moved some heavy elements' by next to nothing, and Bi's in Bi₂Se₃ by over half.", "We haven't compared a gradient at W with measurement, so the known error doesn't cover it.", "The remaining notes are on the crystal's structure and ground state.", "The gap in r²SCAN+rVV10 is typically 20 to 30% too narrow, by our tests."], "caution": "The crystal's structure or ground state is in some doubt; see the notes after the results.", "values": {"sites": {"W": {"Vzz_1e21_V_per_m2": 19.2, "asymmetry": 0.75}, "O1": {"Vzz_1e21_V_per_m2": -3.49, "asymmetry": 0.36, "isotope": "17O", "quadrupole_coupling_size_MHz": 2.16, "highest_NQR_line_MHz": 0.632}, "O2": {"Vzz_1e21_V_per_m2": -2.81, "asymmetry": 0.1, "isotope": "17O", "quadrupole_coupling_size_MHz": 1.74, "highest_NQR_line_MHz": 0.521}, "Cl": {"Vzz_1e21_V_per_m2": 13.2, "asymmetry": 0.01, "Vzz_axis": "along a (towards a neighbouring W)", "isotope": "35Cl", "quadrupole_coupling_size_MHz": 26.1, "highest_NQR_line_MHz": 13.1}}}, "structure": {"cell": {"a": 7.978, "b": 3.865, "c": 7.623}, "sites": [["W", "2a", 0, 0.0554, 0], ["O", "2a", 0, 0.0071, 0.2308], ["O", "2a", 0, 0.4925, 0.483], ["Cl", "4c", 0.2838, 0.0165, 0.4664]], "relaxed_in": "r²SCAN+rVV10", "starting_structure": "a calculated one from the Materials Project"}, "ground_state": {"method": "r²SCAN+rVV10", "program": "dft", "energy_above_hull_meV_per_atom": 17, "magnetic_order": "none"}, "notes_on_the_results": {"notes": ["Among the atoms of Cl, Vzz lies along 4 different directions.", "By Löwdin's projections, Cl's p orbital along the axis of Vzz holds 1.61 electrons, and the two across it 1.84 each on average. These counts move charge from anions to cations, so they compare only between sites with like neighbours, and to about 0.03 electron. In our tests such counts followed large changes of a gradient, but not always those of about 10%.", "The remaining notes are on the crystal's structure and ground state.", "The crystal lies 17 meV per atom above another structure of this formula, one from our own calculations in space group Cc."]}, "run_times": {"this_property": ["r²SCAN+rVV10 single point with electric field gradients (10 atoms, 160 k-points): 15 s on 4 vCPUs (AMD EPYC).", "r²SCAN+rVV10 single point (10 atoms, 160 k-points): 18 s on 4 vCPUs (AMD EPYC).", "Together these used 2.2 vCPU-minutes."]}}